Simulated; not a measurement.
{"formula": "Mg3VN3", "space_group": "Cmcm", "property": "refractive index and optical absorption", "method": {"name": "r²SCAN by independent particles, moved to HSE06's gap, without excitons, local fields, phonons or spin–orbit coupling", "program": "dft", "known_error": "In our tests on 54 crystals with direct gaps over 1.2 eV, it missed the refractive index measured below the gap by 3% on average, while Abbe numbers were about a quarter too high, and absorption near the edge was often only half the measured."}, "notes": ["The onsets share the error of HSE06's gap. In our tests on 150 semiconductors to which it gave 1 to 4 eV, HSE06 missed the measured gap by 0.3 eV on average, and was up to about 1 eV too narrow in ionic ones.", "Coordinates of k are in the reciprocal axes of the conventional cell."], "values": {"refractive_index_at_long_wavelengths": 3.08, "electronic_permittivity": 10.2, "refractive_index_at_589_nm": 2.88, "refractive_index_at_589_nm_by_polarisation": {"along a": 2.77, "along b": 2.57, "along c": 3.31}, "birefringence_at_long_wavelengths": 1.862, "birefringence_at_589_nm": 0.735, "abbe_number": null, "onset_of_direct_absorption_at_1_per_μm_eV": 1.4, "onset_above_band_gap_eV": 0.0, "onset_of_direct_absorption_at_10_per_μm_eV": 1.46, "direct_absorption_at_589_nm_per_μm": 35, "efficiency_of_an_ideal_solar_cell_0.5_μm_thick_by_direct_absorption_percent": 33.4}, "structure": {"cell": {"a": 7.757, "b": 9.707, "c": 4.42}, "sites": [["Mg", "4c", 0, 0.1061, 0.25], ["Mg", "8g", 0.221, 0.3917, 0.25], ["V", "4c", 0, 0.6941, 0.25], ["N", "4c", 0, 0.8801, 0.25], ["N", "8g", 0.2072, 0.6144, 0.25]], "relaxed_in": "r²SCAN", "starting_structure": "a guess, made by putting other elements into another crystal's structure, and relaxing or resizing it with learned potentials"}, "ground_state": {"method": "r²SCAN", "program": "dft", "energy_above_hull_meV_per_atom": 43, "magnetic_order": "none"}, "notes_on_the_results": {"notes": ["Every transition is moved up by 0.63 eV, which makes the least direct gap 1.40 eV, as in HSE06. That is also its band gap, to within 0.02 eV.", "The transition across r²SCAN's least direct gap, at the zone-boundary point k = (0, 0, 0.5), is allowed: its Kane energy 2|p|²/m is 3.19 eV, as a mean over polarisations (0.00 along a, 0.04 along b and 9.5 along c). Several states lie at each end, and the Kane energy is summed over those at one end.", "Some polarisation reaches 1 per μm at 1.40 eV, and at 1.82 eV all of them do, a spread of 0.42 eV. By axis, it is first reached at 1.82 eV along a, 1.69 eV along b and 1.40 eV along c.", "Up to 8 eV, the mean ε₂, smoothed by 0.1 eV, has peaks of 19 at 1.8 eV and 9.4 at 6.4 eV.", "Light of 589 nm lies above the direct gap, so the index there is the real part of a complex one, which we haven't tested and which can change fast with the wavelength. The mean index doesn't rise from 656 nm to 486, where it is 3.53 and 2.17, so it has no Abbe number.", "The mean indices, the absorption, its onsets and the efficiency are from n and k averaged over the three principal polarisations, whose permittivities are the eigenvalues of the complex tensor. The electronic permittivity is the mean of those eigenvalues in the static limit, and so needn't be the mean index squared. At 589 nm the three polarisations have indices of 2.57, 2.77 and 3.31, and coefficients 4πk/λ of 2.2, 2.4 and 100 per μm. Where the polarisations differ much, a real film or powder can be far from their mean, depending on its grains' size and orientation. Strong transitions at lower photon energies push at least one polarisation's ε₁ near or below zero there. Local fields and those transitions' lifetimes would move and weaken that resonance, so the values at this wavelength are only rough.", "Sunlight (AM1.5G) offers 33.1 mA/cm² above the band gap of 1.39 eV, of which a film 500 nm thick on a mirror, with no reflection at its front, absorbs 33.0. With only the radiative loss of a perfect absorber with that gap, a film's efficiency would be 33.4%.", "The remaining notes are on the crystal's structure and ground state.", "At its size, the gap in r²SCAN is typically 20 to 40% too narrow, by our tests, and can be under half the real one."]}, "run_times": {"this_property": ["HSE06 single point with band energies (14 atoms, 90 k-points, bands at 7 k-points): 23 s on 16 vCPUs (AMD EPYC).", "r²SCAN single point with independent-particle optics (14 atoms, 192 k-points, 96-point k-mesh for the optics, 107 bands, k·p interpolation between the k-points): 47 s on 4 vCPUs (AMD EPYC).", "r²SCAN single point with independent-particle optics (14 atoms, 192 k-points, 1 k-point for the optics, 28 empty bands): 15 s on 4 vCPUs (AMD EPYC).", "Together these used 10 vCPU-minutes."]}}